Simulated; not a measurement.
{"formula": "Rh4IrGa5", "space_group": "P4/mmm", "property": "optical response and colour of a metal", "method": {"name": "r²SCAN", "program": "dft", "known_error": "In our tests on 21 metals, its reflectance near 633 nm missed the measured one by 4 percentage points in the median, but by 19 to 28 in copper, TiN and AuAl₂, and in an earlier test by 38 in VN."}, "notes": ["The spectrum is that of independent particles, without local fields or spin–orbit coupling. The free electrons' damping isn't calculated, but taken as 0.1 eV. The transitions between bands are smeared by 0.1 eV, and their lifetimes, which would smooth peaks and dips, are left out.", "A reflectance is a flat surface's at normal incidence, and the colour is that of its mirror reflection in daylight. They and ε are means over polarisations. The film is free-standing and has that mean ε, and the sunlight is AM1.5G. The sphere is far smaller than the wavelength, and a value for a range is a mean over photon energy. The dip is the lowest clear local minimum from 390 to 750 nm, and its place is only rough.", "The lowest plasmon is taken as the first energy at which ε₁ rises through zero with an ε₂ under 2, or under 5 if that zero is sharp. The strongest peak of energy loss can lie far higher. Over 8 eV ε₁ often grazes zero, so the plasmon can be many eV wide, and another zero could have counted. Its energy hasn't been tested against measurement."], "values": {"unscreened_plasma_energy_of_free_electrons_eV": 4.86, "least_unscreened_plasma_energy_over_polarisations_eV": 4.53, "polarisation_of_plasmon_and_onset": "none, as they are those of the mean ε", "lowest_plasmon_eV": 19.53, "interband_onset_eV": null, "reflectance_percent": {"450 nm": 47, "550 nm": 46, "633 nm": 44, "650 nm": 44}, "permittivity_at_633_nm": {"ε1": 5.5, "ε2": 15}, "dip_in_reflectance": {"wavelength_nm": 660, "reflectance_percent": 44}, "interband_ε2": {"0.5 eV": 17, "0.75 eV": 18, "1 eV": 22, "1.25 eV": 21, "1.5 eV": 17, "2 eV": 15, "3 eV": 12, "5 eV": 5.1}, "colour_CIELAB": {"L*": 74, "a*": -2, "b*": -1, "C*": 3}, "sunlight_absorbed_by_an_opaque_piece_percent": 47, "daylight_through_a_10_nm_film_percent": 27, "width_of_hyperbolic_range_eV": 0.0, "absorption_of_a_small_sphere_in_water_um2_per_um3": {"400 to 700 nm": 15, "700 to 1350 nm": 7.4}, "mean_interband_ε2_from_800_to_2500_nm": 19}, "structure": {"cell": {"a": 3.007, "c": 15.04}, "sites": [["Rh", "2g", 0, 0, 0.2009], ["Rh", "2g", 0, 0, 0.4003], ["Ir", "1a", 0, 0, 0], ["Ga", "1d", 0.5, 0.5, 0.5], ["Ga", "2h", 0.5, 0.5, 0.102], ["Ga", "2h", 0.5, 0.5, 0.3008]], "relaxed_in": "r²SCAN", "starting_structure": "a calculated one from the Alexandria database"}, "ground_state": {"method": "r²SCAN", "program": "dft", "energy_above_hull_meV_per_atom": 1, "magnetic_order": "none"}, "notes_on_the_results": {"notes": ["The free electrons' plasma energy is 4.86 eV (5.0 across c and 4.5 along c). The mean ε₁ first rises through zero at 1.58 eV, but with an ε₂ of 16 that is too damped to count as a plasmon. The lowest zero that is sharp, or has little loss, is the plasmon at 19.53 eV.", "Up to 8 eV, the mean ε₂ of the transitions between bands has local peaks of 22 at 1.0 eV, 17 at 2.4 eV and 12 at 6.4 eV. It is already over 1 at 0.3 eV, the lowest energy that is looked at, so no onset is given. A clear window, in which it stays under 1 just above the plasmon, is looked for only where the plasmon lies under 5 eV.", "Between 0.5 and 5 eV, a small sphere of it in water absorbs with its most prominent peak at 4.59 eV, where its cross-section for each volume is 55 μm² per μm³ and ε is 0.42 + 6.3i for the polarisation that absorbs most. The sphere's plasmon needs ε₁ near −3.5 and a small ε₂.", "From 4.35 eV to 4.46 eV, ε₁ is negative for one polarisation and positive for another, and that is the widest of several such stretches. But to count as hyperbolic it has to be larger in size than ε₂ in both, and no such range is 0.05 eV wide. Within that stretch it comes nearest at 4.41 eV, where ε is −0.18 + 7.1i across c and 0.15 + 7.1i along c."]}, "run_times": {"this_property": ["r²SCAN single point with independent-particle optics (10 atoms, 392 k-points, 145 bands, k·p interpolation between the k-points): 1.8 min on 4 vCPUs (AMD EPYC)."]}}